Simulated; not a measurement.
{"film": "amorphous ZrO₂", "guest": "Au", "charge": "+1", "method": "Plane-wave PAW DFT in our DFT code, at Γ, in fixed periodic cells with one added atom of the guest. Many starts were proposed by a learned potential, and r²SCAN found every structure here, with a cutoff of 330 eV, coarse grids and a held total spin. Energies are single points at those structures, with a free spin and the program's search for lower electronic states, in r²SCAN, r²SCAN+rVV10 and PBEsol at 570 eV, and in HSE06 and DD-PBE0 at 510 eV. (The cutoffs are smooth, and the program's warnings quote their upper ends, 10% higher.) Another method may prefer another site, spin or path than r²SCAN's. DD-PBE0 is PBE0 with 1/ε∞ of exact exchange, here 0.22. A full shell with a wide gap was tested for a magnetic state only in r²SCAN. There is no spin–orbit coupling, and no thermal or zero-point term. A cell's highest filled and lowest empty Kohn–Sham levels are given where they lie at the guest, shifted for its images, which can put them outside the gap.", "cells": "The film is modelled by 6 periodic cells, with no surface, which were chosen from 12 for a low energy and a wide gap. First the learned potential PET-MAD-S 1.6 quenched them from the melt at a median rate of about 70 K/ps, with springs to keep hot anions from pairing. r²SCAN, in an earlier build of our DFT code, then aged each by keeping whichever of over 100 local disturbances lowered it, and r²SCAN+rVV10 relaxed it to zero stress. This record uses 3 of them.", "check_against_measurements": "This film and charge haven't been checked. In the method's main check, which it missed, singly charged ions' barriers in SiO₂ and As₂Se₃ were about a quarter too low. Six looser comparisons were from 56% too low to 31% too high, and four disputed or doubtful measurements were missed by factors of 2 to 9.", "known_errors": "Cells' barriers scatter by a median 21% of their mean. A missed chain leaves a barrier too high, and a missed site too low. Searched twice as hard from another seed, 11 barriers under 2.8 eV moved by a mean of 7% (37% at worst). Higher ones are usually too high: 11 moved by a mean of 12% (39% at worst), mostly downwards. The RPA, at r²SCAN's structures, differed from 113 full shells' barriers by a mean of 4%, and VASP's r²SCAN from 14 barriers by 1%. In cells four times as large, 9 barriers at charge +1 moved by a mean of 1.4%, and 3 other saddles weren't found again. Real films have rarer and deeper traps, and other defects, than a few small cells do.", "film_alone": {"atoms_in_a_cell": {"O": 72, "Zr": 36}, "density_g_per_cm3": 5.51, "r²SCAN_permittivity_at_Γ_as_a_median_of_three_cells": {"static": 21.48, "optical": 4.61}, "gap_at_Γ_eV": {"r²SCAN": 4.1, "r²SCAN+rVV10": 4.09, "PBEsol": 3.59, "HSE06": 5.17, "DD-PBE0": 5.66}}, "definitions": "A cell's barrier is the highest top on the lowest chain of hops found that takes the guest from its lowest site to a site at least 10 Å away, and counts from the lowest site. The search, in r²SCAN, pulled the guest from the low sites in many directions, ran elastic bands between some of them, converged the saddles that mattered, and relaxed to both sides of each. The other methods were run only at the first site and r²SCAN's one or two highest tops, so they can miss their own highest. It's that atom's own barrier, with no field and no other defect. The charge is the whole cell's, and the barrier has no correction for its images. The film's strain energy is that of its atoms as they stand, with the guest taken away, over the untouched film. Its lasting change compares the last site with the first, each emptied and relaxed. Two of the film's atoms count as bonded up to 0.33 Å over their covalent radii's sum, unless both are Si, Ge, B or P and they share two or more N, O or C neighbours. A bond is listed as broken or made only if their distance also changes by over 0.5 Å, and a metal's contacts with metals, Si or Ge aren't listed.", "this_charge's_mean_energy_over_the_stablest_at_mid-gap_eV": {"r²SCAN": 0.0, "HSE06": 0.0}, "mean_barrier_eV": {"r²SCAN": 3.0, "r²SCAN+rVV10": 3.0, "PBEsol": 2.72, "HSE06": 2.99, "DD-PBE0": 2.97}, "methods_spread_percent_of_r²SCAN's": 9, "methods_agree_on_the_cells'_order": true, "rates": {"about": "log₁₀ of the rate a second of such a move, from each method's mean barrier, with an assumed prefactor of 10¹³ a second, no field, and the film and the charge unchanged. An error of 0.2 eV is 1.5 powers of ten at 400 °C.", "100 °C": {"r²SCAN": -27.5, "r²SCAN+rVV10": -27.5, "PBEsol": -23.7, "HSE06": -27.4, "DD-PBE0": -27.1, "r²SCAN's_slowest_and_fastest_cells": [-33.7, -20.9]}, "400 °C": {"r²SCAN": -9.5, "r²SCAN+rVV10": -9.5, "PBEsol": -7.4, "HSE06": -9.4, "DD-PBE0": -9.2, "r²SCAN's_slowest_and_fastest_cells": [-12.9, -5.8]}}, "by_cell": {"cell 1": {"search": "6 paths that a learned potential proposed, 261 pulls and 20 bands met 114 sites and 35 converged saddles, in 7,826 force calls, of which the last 3,722 gained little or nothing.", "barrier_eV": {"r²SCAN": 2.51, "r²SCAN+rVV10": 2.52, "PBEsol": 2.23, "HSE06": 2.52, "DD-PBE0": 2.49}, "r²SCAN": {"lowest_site": {"film's_bonds_changed": {"broken": {"Zr–O": 6}, "made": {"Zr–O": 5}}, "neighbours_Å": "O 2.00, O 2.00", "guest's_Bader_charge_e": 0.38, "cell's_moment_μB": 0, "highest_filled_level": {"over_the_film's_valence_edge_eV": 0.53, "share_on_the_guest": 0.45}, "film's_strain_energy_eV": 1.38, "atoms_within_3.6_Å_of_the_guest_xyz": "O 0.54 0.46 1.87; O -0.35 -0.21 -1.96; O 2.12 -1.44 -0.91; O -2.49 -0.54 1.07; O 1.81 1.72 -1.45; O -1.89 2.01 1.18; O -1.10 2.38 -1.54; Zr -1.47 0.44 2.68; Zr 2.61 1.62 0.47; Zr 1.90 -0.05 -2.52; Zr -0.68 -2.18 -2.44; Zr -3.22 0.91 -0.08; O 1.12 -2.43 2.04; O -0.08 -3.30 -0.99; O 1.19 3.20 0.50; Zr 1.53 -3.17 0.13"}, "highest_top": {"distance_from_the_lowest_site_Å": 9.2, "film's_bonds_changed_since_then": {"broken": {"Zr–O": 6}, "made": {"Zr–O": 7}}, "neighbours_Å": "O 2.05, O 2.10, O 2.38, Zr 2.63, Zr 2.78", "guest's_Bader_charge_e": 0.33, "cell's_moment_μB": 0, "highest_filled_level": {"over_the_film's_valence_edge_eV": -0.1, "share_on_the_guest": 0.25}, "lowest_empty_level": {"over_the_film's_valence_edge_eV": 3.34, "share_on_the_guest": 0.27}, "film's_strain_energy_eV": 1.73, "atoms_within_3.6_Å_of_the_guest_xyz": "O 1.36 1.17 0.99; O -0.38 -2.04 -0.25; O 0.94 0.13 -2.19; Zr -0.32 0.99 2.42; O -1.64 1.82 1.12; O -2.12 -0.92 -1.49; Zr 2.64 -0.27 -0.80; Zr -0.25 -1.58 -2.28; O -1.93 -0.71 2.12; O 2.28 -2.14 -0.10; O 0.55 -1.67 2.59; Zr -2.56 -1.77 0.34; Zr 0.96 -3.16 1.18"}, "hops": [{"top_eV": 0.39, "neighbours_at_the_top_Å": "O 1.98, O 2.17, O 2.27, Zr 2.84, Zr 3.09", "next_site_eV": -0.02, "neighbours_there_Å": "O 1.97, O 2.00, Zr 2.99", "guest_moves_Å": 0.9, "film's_largest_move_Å": 1.2, "lesser_sites_passed": 1}, {"top_eV": 2.01, "neighbours_at_the_top_Å": "O 1.97, O 2.24, O 2.32, O 2.37, Zr 2.74", "next_site_eV": 0.36, "neighbours_there_Å": "O 2.04, O 2.16, O 2.48, O 2.60", "guest_moves_Å": 4.8, "film's_largest_move_Å": 1.7, "lesser_sites_passed": 8}, {"top_eV": 2.44, "neighbours_at_the_top_Å": "O 2.05, O 2.30, O 2.38, O 2.53", "next_site_eV": 1.21, "neighbours_there_Å": "O 2.05, O 2.05, O 2.56", "guest_moves_Å": 4.1, "film's_largest_move_Å": 0.8, "lesser_sites_passed": 4}, {"top_eV": 2.51, "neighbours_at_the_top_Å": "O 2.05, O 2.10, O 2.38, Zr 2.63, Zr 2.78", "next_site_eV": 0.78, "neighbours_there_Å": "O 1.97, O 2.00", "guest_moves_Å": 2.6, "film's_largest_move_Å": 2.8, "lesser_sites_passed": 3}, {"top_eV": 2.3, "neighbours_at_the_top_Å": "O 1.95, O 2.02, Zr 2.74", "next_site_eV": 1.11, "neighbours_there_Å": "O 2.05, O 2.05, O 2.50", "guest_moves_Å": 1.8, "film's_largest_move_Å": 2.7, "lesser_sites_passed": 1}, {"top_eV": 2.08, "neighbours_at_the_top_Å": "O 1.94, O 1.97", "next_site_eV": 1.42, "neighbours_there_Å": "O 1.98, O 1.98", "guest_moves_Å": 1.6, "film's_largest_move_Å": 2.7, "lesser_sites_passed": 1}], "film's_bonds_changed_at_the_end": {"broken": {"Zr–O": 10}, "made": {"Zr–O": 9}}, "lasting_change_in_the_film_eV": 1.41}}, "cell 2": {"search": "4 paths that a learned potential proposed, 537 pulls and 21 bands met 123 sites and 35 converged saddles, in 14,156 force calls, of which the last 4,930 gained little or nothing.", "barrier_eV": {"r²SCAN": 3.46, "r²SCAN+rVV10": 3.47, "PBEsol": 3.06, "HSE06": 3.42, "DD-PBE0": 3.42}, "r²SCAN": {"lowest_site": {"film's_bonds_changed": "none", "neighbours_Å": "O 2.03, O 2.05", "guest's_Bader_charge_e": 0.41, "cell's_moment_μB": 0, "highest_filled_level": {"over_the_film's_valence_edge_eV": 0.21, "share_on_the_guest": 0.41}, "film's_strain_energy_eV": 0.73, "atoms_within_3.6_Å_of_the_guest_xyz": "O -1.21 -0.66 -1.48; O 0.89 0.07 1.84; O -0.49 2.68 0.34; Zr 0.30 -1.96 2.05; O 2.80 0.24 -0.58; Zr -2.42 -1.69 -0.02; O -2.94 0.45 0.65; O -0.57 -3.01 0.45; O 1.08 0.10 -3.01; O -1.63 -1.29 2.48; Zr 2.88 0.37 1.48; O 1.33 -2.33 -1.90; Zr -2.06 2.21 1.46; O 2.06 -2.46 1.13; Zr -1.00 -0.08 -3.40; O 1.59 2.68 -1.80"}, "highest_top": {"distance_from_the_lowest_site_Å": 8.0, "film's_bonds_changed_since_then": {"broken": {"Zr–O": 2}, "made": {"Zr–O": 3}}, "neighbours_Å": "O 2.01, O 2.28, O 2.29, O 2.29, Zr 3.70", "guest's_Bader_charge_e": 0.46, "cell's_moment_μB": 0, "highest_filled_level": {"over_the_film's_valence_edge_eV": 0.74, "share_on_the_guest": 0.41}, "film's_strain_energy_eV": 2.97, "atoms_within_3.6_Å_of_the_guest_xyz": "O -0.39 1.83 -0.74; O -1.26 -1.41 -1.28; O -0.24 -0.80 2.13; O 0.92 -2.10 0.08; Zr 0.92 2.35 0.82; O 2.35 0.80 0.96; Zr -1.05 -2.53 1.34; Zr -1.57 -0.02 -2.73; Zr 0.47 -2.59 -1.91; O -0.97 2.63 1.82; O 2.34 -1.32 -2.29; O -2.94 -1.88 0.56; O 2.32 2.48 -1.19; O 0.26 1.35 -3.32"}, "hops": [{"top_eV": 0.34, "neighbours_at_the_top_Å": "O 2.09, O 2.29, O 2.35", "next_site_eV": 0.08, "neighbours_there_Å": "O 2.04, O 2.04", "guest_moves_Å": 1.2, "film's_largest_move_Å": 0.3}, {"top_eV": 3.42, "neighbours_at_the_top_Å": "O 2.14, O 2.15, O 2.19, O 2.50, Zr 2.64", "next_site_eV": 1.98, "neighbours_there_Å": "O 1.99, O 2.07, O 2.28", "guest_moves_Å": 5.4, "film's_largest_move_Å": 0.3, "lesser_sites_passed": 1}, {"top_eV": 3.46, "neighbours_at_the_top_Å": "O 2.01, O 2.28, O 2.29, O 2.29, Zr 3.70", "next_site_eV": 1.86, "neighbours_there_Å": "O 1.98, O 2.06, O 2.56, Zr 3.00", "guest_moves_Å": 4.4, "film's_largest_move_Å": 0.6, "lesser_sites_passed": 2}], "film's_bonds_changed_at_the_end": {"made": {"Zr–O": 1}}, "lasting_change_in_the_film_eV": 0.0}}, "cell 3": {"search": "3 paths that a learned potential proposed, 419 pulls and 21 bands met 148 sites and 26 converged saddles, in 12,161 force calls, of which the last 4,776 gained little or nothing.", "barrier_eV": {"r²SCAN": 3.03, "r²SCAN+rVV10": 3.03, "PBEsol": 2.88, "HSE06": 3.01, "DD-PBE0": 3.0}, "r²SCAN": {"lowest_site": {"film's_bonds_changed": "none", "neighbours_Å": "O 2.00, O 2.02, Zr 2.70", "guest's_Bader_charge_e": 0.4, "cell's_moment_μB": 0, "film's_strain_energy_eV": 0.88, "atoms_within_3.6_Å_of_the_guest_xyz": "O -1.58 0.34 1.18; O 1.88 -0.55 -0.48; Zr 2.04 -0.28 1.74; O -1.24 2.12 -1.34; O 1.52 1.71 -1.74; O -0.84 -2.75 0.54; Zr -2.52 -1.48 0.52; O -0.29 2.75 1.14; Zr -2.63 1.87 0.05; O -0.71 -0.55 -3.12; O 0.61 0.69 3.12; Zr -0.14 1.44 -3.02; O 2.68 1.65 1.31; O 0.98 -2.02 2.64; O -3.43 0.07 -0.56; O 0.86 -2.98 -1.61; O -2.35 -2.19 -1.44"}, "highest_top": {"distance_from_the_lowest_site_Å": 5.3, "film's_bonds_changed_since_then": {"broken": {"Zr–O": 4}, "made": {"Zr–O": 2}}, "neighbours_Å": "O 2.08, O 2.15, O 2.48, O 2.52, Zr 2.64", "guest's_Bader_charge_e": 0.44, "cell's_moment_μB": 0, "highest_filled_level": {"over_the_film's_valence_edge_eV": 0.32, "share_on_the_guest": 0.39}, "lowest_empty_level": {"over_the_film's_valence_edge_eV": 3.48, "share_on_the_guest": 0.27}, "film's_strain_energy_eV": 2.18, "atoms_within_3.6_Å_of_the_guest_xyz": "O 0.14 1.73 1.16; O -1.58 -1.41 -0.39; O -0.69 0.90 -2.20; O 0.54 -1.70 1.78; Zr -0.58 2.45 -0.77; Zr -0.24 -2.77 0.23; O 1.50 -2.31 -0.78; Zr -0.10 0.40 2.85; O 2.38 0.23 -1.74; O -2.09 -0.16 2.21; O -2.60 1.99 -0.22; O 1.31 2.45 -2.11"}, "hops": [{"top_eV": 2.11, "neighbours_at_the_top_Å": "O 2.02, O 2.09, O 2.62, Zr 2.75", "next_site_eV": 1.11, "neighbours_there_Å": "O 2.00, O 2.04, O 2.54, Zr 2.71", "guest_moves_Å": 1.7, "film's_largest_move_Å": 1.7, "lesser_sites_passed": 2}, {"top_eV": 2.63, "top_is": "the highest point of a pull or a band, as no saddle converged", "neighbours_at_the_top_Å": "O 2.03, O 2.09, Zr 2.58", "next_site_eV": 0.59, "neighbours_there_Å": "O 2.08, O 2.10, O 2.54, Zr 2.76", "guest_moves_Å": 3.7, "film's_largest_move_Å": 1.1, "lesser_sites_passed": 1}, {"top_eV": 1.58, "neighbours_at_the_top_Å": "O 2.11, O 2.17, O 2.18, O 2.48, Zr 2.68", "next_site_eV": 0.92, "neighbours_there_Å": "O 2.03, O 2.09, O 2.27, Zr 2.63", "guest_moves_Å": 0.8, "film's_largest_move_Å": 1.2, "lesser_sites_passed": 4}, {"top_eV": 3.03, "neighbours_at_the_top_Å": "O 2.08, O 2.15, O 2.48, O 2.52, Zr 2.64", "next_site_eV": 1.07, "neighbours_there_Å": "O 2.05, O 2.11, O 2.60", "guest_moves_Å": 4.3, "film's_largest_move_Å": 2.3, "lesser_sites_passed": 4}, {"top_eV": 2.94, "neighbours_at_the_top_Å": "O 2.10, O 2.12, O 2.62", "next_site_eV": 1.37, "neighbours_there_Å": "O 1.97, O 1.98, Zr 3.09", "guest_moves_Å": 2.6, "film's_largest_move_Å": 1.7, "lesser_sites_passed": 3}, {"top_eV": 2.78, "neighbours_at_the_top_Å": "O 2.02, O 2.04, O 2.50, Zr 2.82, Zr 2.98", "next_site_eV": 1.66, "neighbours_there_Å": "O 2.04, O 2.07, O 2.42, Zr 2.60", "guest_moves_Å": 2.9, "film's_largest_move_Å": 1.8, "lesser_sites_passed": 2}], "film's_bonds_changed_at_the_end": {"broken": {"Zr–O": 1}}, "lasting_change_in_the_film_eV": 0.0}}}, "doubts": ["Some of these results are doubtful; see the notes after them."], "notes_on_the_results": {"doubts": ["In cell 1 the guest leaves the film damaged, so a lower way probably exists, which may be a collective one."]}, "run_times": ["further relaxations at one charge, in r²SCAN at the searches' cutoff, in our DFT code, 3 runs (109 atoms): 51 to 62 s each on one H100.", "a stretch of the search for hops, in r²SCAN at the searches' cutoff, in our DFT code, 6 runs (109 atoms): 335 to 1,151 s each on one H100.", "searches for saddles and their ends with a learned potential, and not DFT, 6 runs (109 atoms): 368 to 605 s each on one shared H100.", "saddles from proposed paths, in r²SCAN at the searches' cutoff, in our DFT code, 3 runs (109 atoms): 85 to 124 s each on one H100.", "bands that could complete a lower chain, in r²SCAN at the searches' cutoff, in our DFT code, 3 runs (109 atoms): 26 to 47 s each on one H100.", "single points in r²SCAN, with the search for lower states, in our DFT code, 10 runs (108 to 109 atoms): 102 to 570 s each on 8 vCPUs (AMD EPYC 9755).", "single points in r²SCAN, then r²SCAN+rVV10, then PBEsol, with the search for lower states, in our DFT code, 9 runs (109 atoms): 131 to 194 s each on 8 vCPUs (AMD EPYC 9755).", "single points in HSE06, then DD-PBE0, with the search for lower states, in our DFT code, 9 runs (109 atoms): 16 to 18 s each on one H100.", "relaxations of the film with the guest taken out, in r²SCAN at the searches' cutoff, in our DFT code, 3 runs (108 atoms): 271 to 407 s each on 4 vCPUs (AMD EPYC 9755)."]}